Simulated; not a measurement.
{"material": "amorphous SiO₂/largely crystalline HfO₂ with an oxide layer of 75% V and 25% Zr", "family": "dipole layers between amorphous silica and largely crystalline hafnia", "design": {"dopant": "Zr", "codopant": "V", "share": 75}, "added_cations_1e14_per_cm2": {"V": 5.44, "Zr": 1.81}, "method": "Learned potentials made this structure. NEP89 quenched the two films, and PET-MAD relaxed them, and then, with every mass set to 25 u, melted the middle of the stack at 5000 K, held it at 3200 K for 4.5 ps, cooled it to 1400 K in 9 ps and then to 100 K, and relaxed it. r²SCAN at 500 eV (PAW, Γ point, dipole correction) then relaxed it for up to 12 steps, towards 0.12 eV/Å. Atoms tagged 0 stayed where the potentials put them, and those tagged 2 moved as one body. The undoped stacks' and crystalline oxides' values were calculated beforehand in the DFT code, with the same PAW files. A threshold shift is the vacuum step of a blank, which is the same stack with a layer of HfO₂, less this stack's.", "check_against_measurements": "This method missed its check: for six elements, differences between mean shifts were 0.32 V off, where 0.25 was allowed and predicting no change gives 0.44. That supports a large change's direction, and not its size. The other quantities are unchecked. No measured shift was compared for V. No measured shift was compared for Zr.", "limits": "There is no silicon channel, gate metal or fixed charge, and the layer was put at the interface by hand. The potentials have no explicit long-range electrostatics. PET-MAD's energies favour large dipoles more than r²SCAN's do, so it probably exaggerates differences between layers. The slab's free faces can set its gap. The melt's height is fixed by an assumed volume for each oxide, which the added thickness mostly repeats.", "note": "This is one small glass. Its step scatters from glass to glass by 0.6 to 1.2 V, depending on the layer, so only the mean of many is a prediction. A state's shares are as the DFT code divides it among the atoms, and another division would give other shares.", "zero_of_the_shifts": "The blank only adds HfO₂ to HfO₂, which should shift nothing, yet its vacuum step lies 0.26 ± 0.05 V from that of the stack with no layer, for an unknown cause. So the zero of these shifts is unsure by about that much, and those from the blank were mostly more negative than the measured ones. This layer's mean shift is negative from the blank and positive from the stack with no layer, so the calculation doesn't show which way it moves a threshold.", "threshold_shift_of_all_cells_V": {"mean": -0.141, "standard_error": 0.065, "cells": 125, "mean_from_the_stack_with_no_layer": 0.126}, "r2SCAN": {"vacuum_step_hafnia_less_silica_eV": -1.177, "slab_gap_eV": 1.627, "highest_filled_state_shares": {"O": 0.95, "Si": 0.0, "Hf": 0.05, "V": 0.0, "Zr": 0.0}, "lowest_empty_state_shares": {"O": 0.25, "Si": 0.0, "Hf": 0.0, "V": 0.73, "Zr": 0.01}, "threshold_shift_V": -0.652, "largest_force_left_eV_per_angstrom": 0.041, "dopants": {"V": {"effective_coordination_number": 3.87, "oxygen_bond_angstrom": 1.72, "share_of_its_oxygens_on_Si": 0.18, "share_of_its_oxygens_on_Hf": 0.41}, "Zr": {"effective_coordination_number": 4.7, "oxygen_bond_angstrom": 2.046, "share_of_its_oxygens_on_Si": 0.4, "share_of_its_oxygens_on_Hf": 0.2}}, "Si_O_Si_bridges": 44, "oxygens_on_one_Si": 8, "O_O_bonds": 0}, "structure_from_the_learned_potentials": {"cell_angstrom": [10.5, 10.5, 30.0], "elements": "O O Si O O Si O O O O Si Si O Si O O Si Si Si O Si O O O Si Si O O O O Si Si O O O O Si O O O O O Si O Si Si O Si O O O O Si O O O O O O O O Si O Si Si Si O O Si O O O O O Hf O O O O O O Hf Hf Hf Hf O Hf Hf O O O O O O O Hf O Hf O O O O O O Hf O Hf Hf O O Hf O Hf O O O O O Hf Hf Hf O O Hf O O O Hf O O O Hf Hf O O Hf O O O O Hf Hf O O O V O V O V O O O O O V O O Zr O O V O V O O O O O Zr O", "tags": "100111001101111001110010100101000110100000010100001100010110011111110101211221212111122111112222212112211222112221221111111122221112212212112222111111111111111111111111111", "positions_angstrom": [[0.558, 6.141, 12.025], [4.109, 6.675, 7.549], [1.584, 4.051, 8.072], [8.82, 10.49, 12.505], [6.808, 5.337, 11.464], [1.962, 5.654, 12.677], [2.352, 7.379, 5.796], [8.678, 5.124, 7.689], [3.063, 2.24, 10.199], [8.884, 3.607, 9.807], [1.629, 8.667, 6.516], [7.012, 6.778, 12.175], [10.297, 8.003, 13.653], [1.771, 8.767, 9.774], [6.398, 0.175, 12.238], [1.655, 8.47, 8.142], [7.398, 9.168, 8.605], [4.048, 7.829, 11.652], [7.762, 10.485, 11.285], [2.256, 4.133, 12.154], [3.836, 0.393, 6.374], [2.869, 3.189, 7.604], [4.032, 7.189, 15.199], [0.127, 3.354, 7.908], [2.633, 6.383, 15.516], [7.943, 5.652, 6.325], [7.91, 9.407, 5.505], [0.495, 8.398, 10.819], [6.96, 10.434, 7.685], [3.168, 8.046, 10.284], [5.672, 6.67, 7.969], [6.789, 10.482, 6.064], [5.194, 10.15, 5.824], [2.073, 10.38, 9.777], [4.032, 9.242, 12.484], [5.534, 3.272, 6.73], [10.197, 7.537, 12.067], [0.074, 8.82, 6.028], [6.182, 8.06, 8.664], [6.534, 6.389, 6.637], [7.602, 4.289, 5.453], [2.514, 9.981, 6.122], [3.943, 3.288, 6.374], [5.67, 7.555, 11.549], [9.007, 8.393, 6.231], [4.768, 0.134, 12.044], [3.984, 0.674, 7.979], [2.973, 6.073, 6.543], [8.116, 2.613, 7.356], [3.692, 1.853, 5.62], [8.24, 2.822, 12.357], [1.8, 4.403, 9.636], [9.042, 3.619, 8.203], [3.614, 4.779, 5.72], [7.008, 1.477, 5.42], [4.254, 4.587, 10.698], [8.846, 6.849, 5.678], [3.854, 7.511, 18.814], [6.369, 3.146, 10.356], [8.65, 8.45, 7.829], [5.913, 5.393, 8.937], [3.4, 0.794, 9.521], [8.031, 1.236, 10.313], [7.897, 2.774, 10.774], [2.857, 3.773, 10.677], [5.819, 4.66, 10.367], [8.555, 7.303, 11.822], [4.622, 0.248, 10.439], [7.038, 2.917, 6.19], [7.717, 9.325, 10.177], [1.665, 5.462, 7.294], [4.065, 1.293, 12.945], [0.499, 5.985, 24.574], [3.056, 2.217, 18.707], [2.818, 4.193, 20.347], [8.139, 7.726, 22.565], [5.419, 0.731, 22.76], [10.373, 9.684, 16.804], [8.184, 2.474, 24.52], [9.114, 7.659, 18.793], [0.494, 2.485, 24.579], [2.905, 0.983, 20.402], [0.037, 5.967, 18.93], [0.199, 2.491, 19.369], [4.933, 9.298, 18.832], [0.492, 9.488, 24.58], [6.892, 4.225, 24.147], [2.688, 7.522, 20.476], [3.575, 9.45, 20.658], [9.262, 1.047, 18.249], [0.889, 1.94, 17.245], [9.374, 6.01, 20.87], [8.14, 4.223, 22.562], [8.184, 9.471, 24.526], [5.419, 4.23, 22.757], [1.641, 7.736, 24.151], [0.169, 0.733, 22.763], [10.232, 9.452, 19.124], [2.889, 7.742, 22.564], [4.149, 2.602, 20.932], [6.704, 2.906, 20.066], [8.139, 0.722, 22.567], [5.419, 7.734, 22.759], [9.432, 2.548, 20.907], [2.569, 3.298, 17.021], [0.167, 7.735, 22.764], [4.304, 2.481, 23.046], [6.89, 7.726, 24.15], [1.041, 0.434, 19.622], [6.792, 3.142, 17.401], [1.639, 0.735, 24.154], [8.189, 5.97, 24.52], [9.555, 2.48, 23.049], [6.948, 5.757, 20.122], [5.743, 2.479, 24.574], [2.935, 9.487, 24.525], [1.537, 5.834, 20.415], [0.002, 6.387, 16.927], [8.139, 4.1, 20.48], [8.033, 7.572, 20.471], [5.253, 2.554, 18.851], [9.249, 9.293, 20.824], [1.576, 2.632, 20.818], [5.374, 6.161, 18.978], [2.89, 4.234, 22.561], [2.94, 5.986, 24.515], [2.937, 2.489, 24.523], [9.557, 5.98, 23.048], [7.988, 7.868, 15.84], [4.345, 4.416, 18.83], [4.08, 5.976, 20.894], [9.553, 9.482, 23.052], [6.888, 0.726, 24.151], [6.632, 2.194, 14.725], [5.746, 5.979, 24.571], [4.307, 5.982, 23.043], [6.222, 8.14, 19.779], [0.169, 4.23, 22.763], [9.614, 1.747, 15.323], [1.41, 4.148, 18.626], [1.644, 4.233, 24.149], [4.302, 9.483, 23.05], [5.742, 9.479, 24.578], [2.89, 0.74, 22.568], [2.359, 2.556, 15.108], [10.092, 0.961, 16.757], [1.837, 5.672, 14.292], [6.893, 6.111, 15.52], [2.675, 10.187, 14.784], [3.602, 8.944, 15.552], [4.494, 2.522, 16.672], [5.352, 9.302, 15.107], [7.858, 10.418, 15.28], [8.189, 5.228, 15.655], [9.445, 4.213, 18.918], [6.894, 9.262, 15.933], [1.251, 1.238, 13.059], [5.66, 4.717, 15.312], [10.22, 7.845, 15.682], [1.864, 7.834, 15.826], [1.109, 8.071, 19.319], [2.554, 1.305, 13.947], [3.23, 6.656, 12.407], [5.952, 3.16, 15.949], [6.175, 6.452, 17.179], [6.806, 6.69, 13.79], [6.504, 9.69, 17.524], [3.723, 9.472, 17.119], [4.875, 0.659, 19.396], [8.292, 1.445, 13.796], [2.824, 5.231, 16.603]]}, "structure_after_r2SCAN": {"cell_angstrom": [10.5, 10.5, 30.0], "elements": "O O Si O O Si O O O O Si Si O Si O O Si Si Si O Si O O O Si Si O O O O Si Si O O O O Si O O O O O Si O Si Si O Si O O O O Si O O O O O O O O Si O Si Si Si O O Si O O O O O Hf O O O O O O Hf Hf Hf Hf O Hf Hf O O O O O O O Hf O Hf O O O O O O Hf O Hf Hf O O Hf O Hf O O O O O Hf Hf Hf O O Hf O O O Hf O O O Hf Hf O O Hf O O O O Hf Hf O O O V O V O V O O O O O V O O Zr O O V O V O O O O O Zr O", "tags": "100111001101111001110010100101000110100000010100001100010110011111110101211221212111122111112222212112211222112221221111111122221112212212112222111111111111111111111111111", "positions_angstrom": [[0.646, 6.076, 11.914], [4.109, 6.675, 7.549], [1.584, 4.051, 8.072], [8.992, 10.471, 12.378], [6.87, 5.265, 11.422], [2.045, 5.626, 12.592], [2.352, 7.379, 5.796], [8.678, 5.124, 7.689], [3.116, 2.2, 10.193], [8.907, 3.632, 9.798], [1.629, 8.667, 6.516], [7.119, 6.737, 12.046], [10.427, 7.976, 13.506], [1.851, 8.748, 9.745], [6.533, 0.12, 12.179], [1.655, 8.47, 8.142], [7.398, 9.168, 8.605], [4.152, 7.788, 11.567], [7.88, 10.47, 11.217], [2.33, 4.084, 12.139], [3.836, 0.393, 6.374], [2.869, 3.189, 7.604], [4.241, 7.192, 14.962], [0.127, 3.354, 7.908], [2.844, 6.416, 15.348], [7.943, 5.652, 6.325], [7.91, 9.407, 5.505], [0.581, 8.356, 10.748], [6.96, 10.434, 7.685], [3.262, 8.035, 10.215], [5.672, 6.67, 7.969], [6.789, 10.482, 6.064], [5.194, 10.15, 5.824], [2.147, 10.353, 9.809], [4.174, 9.192, 12.423], [5.534, 3.272, 6.73], [10.292, 7.473, 11.946], [0.074, 8.82, 6.028], [6.182, 8.06, 8.664], [6.534, 6.389, 6.637], [7.602, 4.289, 5.453], [2.514, 9.981, 6.122], [3.943, 3.288, 6.374], [5.763, 7.494, 11.437], [9.007, 8.393, 6.231], [4.911, 0.086, 11.972], [3.984, 0.674, 7.979], [2.973, 6.073, 6.543], [8.116, 2.613, 7.356], [3.692, 1.853, 5.62], [8.314, 2.815, 12.279], [1.836, 4.373, 9.637], [9.042, 3.619, 8.203], [3.614, 4.779, 5.72], [7.008, 1.477, 5.42], [4.302, 4.53, 10.68], [8.846, 6.849, 5.678], [4.139, 7.496, 18.55], [6.401, 3.094, 10.287], [8.65, 8.45, 7.829], [5.913, 5.393, 8.937], [3.462, 0.763, 9.523], [8.098, 1.222, 10.236], [7.931, 2.75, 10.716], [2.905, 3.728, 10.654], [5.857, 4.611, 10.333], [8.663, 7.227, 11.68], [4.73, 0.213, 10.374], [7.038, 2.917, 6.19], [7.788, 9.29, 10.153], [1.665, 5.462, 7.294], [4.212, 1.281, 12.82], [0.796, 5.975, 24.287], [3.284, 2.262, 18.47], [3.095, 4.158, 20.08], [8.436, 7.716, 22.278], [5.716, 0.721, 22.473], [10.63, 9.689, 16.571], [8.481, 2.465, 24.233], [9.395, 7.676, 18.496], [0.791, 2.475, 24.292], [3.177, 0.961, 20.13], [0.32, 5.924, 18.696], [0.477, 2.469, 19.119], [5.215, 9.267, 18.602], [0.789, 9.478, 24.293], [7.188, 4.216, 23.86], [2.969, 7.51, 20.203], [3.874, 9.429, 20.397], [9.498, 1.044, 18.022], [1.143, 1.898, 17.008], [9.676, 6.007, 20.576], [8.436, 4.214, 22.275], [8.481, 9.462, 24.239], [5.716, 4.221, 22.47], [1.938, 7.726, 23.864], [0.466, 0.723, 22.476], [10.524, 9.436, 18.856], [3.186, 7.732, 22.277], [4.437, 2.584, 20.645], [6.969, 2.907, 19.765], [8.436, 0.713, 22.28], [5.716, 7.724, 22.472], [9.702, 2.537, 20.629], [2.787, 3.316, 16.773], [0.464, 7.726, 22.477], [4.6, 2.472, 22.759], [7.187, 7.717, 23.863], [1.333, 0.42, 19.348], [7.026, 3.034, 17.1], [1.936, 0.726, 23.867], [8.486, 5.96, 24.233], [9.852, 2.47, 22.762], [7.254, 5.755, 19.866], [6.04, 2.469, 24.287], [3.232, 9.477, 24.238], [1.838, 5.82, 20.142], [0.305, 6.332, 16.697], [8.41, 4.077, 20.198], [8.335, 7.57, 20.189], [5.508, 2.534, 18.575], [9.548, 9.283, 20.55], [1.845, 2.61, 20.569], [5.644, 6.132, 18.781], [3.187, 4.224, 22.274], [3.237, 5.976, 24.228], [3.234, 2.479, 24.236], [9.854, 5.97, 22.761], [8.233, 7.822, 15.647], [4.626, 4.4, 18.566], [4.375, 5.965, 20.616], [9.85, 9.473, 22.765], [7.185, 0.716, 23.864], [6.753, 2.027, 14.497], [6.043, 5.97, 24.284], [4.604, 5.973, 22.756], [6.507, 8.124, 19.548], [0.466, 4.221, 22.476], [9.828, 1.842, 15.157], [1.651, 4.139, 18.379], [1.941, 4.224, 23.862], [4.599, 9.473, 22.763], [6.038, 9.469, 24.291], [3.187, 0.73, 22.281], [2.497, 2.617, 14.865], [10.312, 0.958, 16.533], [1.924, 5.717, 14.2], [7.13, 6.036, 15.333], [2.874, 10.241, 14.648], [3.831, 8.954, 15.332], [4.674, 2.506, 16.405], [5.612, 9.286, 14.898], [8.193, 10.383, 15.14], [8.458, 5.184, 15.432], [9.7, 4.194, 18.637], [7.162, 9.223, 15.703], [1.384, 1.188, 12.884], [5.926, 4.647, 15.033], [10.437, 7.812, 15.52], [2.115, 7.887, 15.652], [1.399, 8.069, 19.066], [2.689, 1.309, 13.775], [3.317, 6.613, 12.297], [6.142, 3.077, 15.675], [6.441, 6.388, 16.959], [6.968, 6.722, 13.66], [6.779, 9.625, 17.295], [3.998, 9.46, 16.892], [5.09, 0.648, 19.076], [8.512, 1.426, 13.672], [3.106, 5.251, 16.404]]}, "run_times": ["melt and quench of 2 cells with the learned potential PET-MAD, 64 runs (171 atoms): 2,370 to 6,006 s each on 4 vCPUs (AMD EPYC, Intel Xeon).", "r²SCAN relaxation, 128 runs (171 atoms): 114 to 1,258 s each on 16 vCPUs (AMD EPYC, Intel Xeon).", "HSE06 single point, 3 runs (171 atoms): 1,173 to 1,382 s each on 16 vCPUs (Intel Xeon)."]}